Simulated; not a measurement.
{"series": "Guests making the same hops into vacancies of amorphous Ta₇₅Si₂₅, in which only the guest changes", "guest": "Ti", "host": "amorphous Ta₇₅Si₂₅", "what": "One Ti atom on a site of Ta, hopping into a vacancy of that site's element beside it. A real glass needn't diffuse by vacancies, which can close up, above all when it's warm.", "method": "Plane-wave PAW DFT in our DFT code, in neutral cells at the host's own lattice, with a Gaussian smearing of 0.1 eV and no vibrational terms. r²SCAN relaxed the atoms to about 0.025 eV/Å, and ran climbing-image elastic bands to 0.06, at the one k-point (¼, ¼, ¼) and without the program's default test that a top has only one unstable direction. Its energies are single points with a search for lower electronic states, on a shifted 2×2×2 mesh, with a smooth cutoff centred on 510 eV, and are extrapolated to no smearing. PBEsol and RPBE have the same structures, scaled to the host's volume in that functional, with no relaxation or search of their own, so a very low barrier can come out negative. They start from r²SCAN's state, or for a foreign guest from V to Ni afresh, with a moment on it.", "search": "The learned potential PET-MAD-S 1.6 tried 24 random vacancies, each with up to three of its nearest like atoms. 19 stayed open at both ends of a hop with a barrier, and each took its easiest such hop. r²SCAN ran 12 of them for the host's own atom, and these are among those that it confirmed. So they aren't a fair sample of all its sites, and probably favour that atom over a guest. A guest starts from that atom's band. The potential also relaxed three bowed paths for it, and r²SCAN ran the lowest that went another way, if that was about as low. Other neighbours' hops, and the vacancy's way back round the guest, weren't tried.", "definitions": "The substitution energy is that of exchanging a host atom for the guest, with both elements as reservoirs. It and the binding count from any lower state to which the host relaxed once its atom was put back (host_settled_by_eV). A vacancy's formation energy is against its own element too. The binding is positive where the guest makes the vacancy cheaper to form. The barrier is the path's top over its start. The activation over the host's own atom is the guest's barrier, less that atom's on the same hop and less the binding. An element's reference is its crystal, relaxed in each functional: hexagonal close-packed Ti; body-centred cubic Ta. A rate is (kT/h) exp(−barrier/kT), with that prefactor assumed, for a guest that is already at the start. It ignores the hop back, and so is no rate of diffusion. Neighbours lie within 0.45 Å of the sum of the two covalent radii. Charges and volumes are Bader's, and are null where the program warned of unstable basins at or beside the guest, and for Be, whose charges proved erratic. Moments are Hirshfeld's, and in a host that is otherwise no magnet a small one on the cell alone may be an artefact. atoms_near lists those within 3.6 Å of the guest, by their x, y and z from it in Å. band is at the one k-point, and gives each image's distance of the guest from its start in Å, and its energy in eV. Of the other bands, an unfinished one was usually stopped as too high, so its top is no saddle, and one to no well ends under 0.05 eV below its top. band's_warnings are the program's own codes. estimated_change_at_a_relaxed_volume_eV comes from the pressures and the bulk modulus, and isn't included in any value.", "lab_check": "This sort of host hasn't been checked. In metallic glasses, changes between guests in the main method's mean activation over the host's own atom missed those in measured activation energies of diffusion by 105% of their size.", "known_errors": "Sites differ, and one guest's barriers in one host scatter by a median 60% of their mean. A missed path leaves a barrier too high. Twice as many bowed paths from another seed moved 48 barriers by a mean of 0.000 eV (0.0% of their mean size). Going from the one k-point to the mesh moved 1309 barriers of voids and vacancies by a mean of 0.05 eV (5% of their mean size), and a 3×3×3 mesh then moved 16 voids' barriers by a mean of 0.02 eV (1% of their mean size). VASP's r²SCAN, on the same structures, differed from 23 barriers by a mean of 0.005 eV (0.5% of their mean size). The test of a top's order left 13 voids' barriers unchanged, 12 of them in metallic glasses. Three more, in trial cells of nitrides, gave no comparison, as the repeat found a lower start. No larger cell was tried.", "the_host": {"cells": "3 periodic cells with no surface, chosen from four or five for a low energy and no strong Bragg peak, though so small a cell can be partly ordered or demixed. Learned potentials quenched them from the melt (NEP89, under 1 GPa, at about 4 and 60 K/ps). The learned PET-MAD-S 1.6 annealed each briefly and kept whichever of 770 or more local disturbances, swaps of unlike atoms among them, lowered it, and r²SCAN relaxed it to about zero stress. Such a glass can still settle further, and a deposited film can be more porous, less pure or crystalline.", "atoms_in_a_cell": {"Si": 25, "Ta": 75}, "in_r²SCAN_without_spin": {"density_g_cm3": 13.92, "one_cell's_rough_bulk_modulus_GPa": 210, "states_at_the_Fermi_level_per_eV_and_atom": 0.59, "mean_Bader_charges_e": {"Si": -1.31, "Ta": 0.44}}}, "over_the_hops": {"on_Ta_sites": {"substitution_energy_eV": {"count": 4, "mean": {"r²SCAN": -0.3, "PBEsol": -0.35, "RPBE": -0.28}, "r²SCAN's_range": [-0.38, -0.19], "r²SCAN's_standard_error": 0.04, "methods'_agreement_beyond_0.05_eV": {"on_each_member's_sign": {"agree": 4, "disagree": 0}, "on_each_pair's_order": {"agree": 4, "disagree": 0, "too_close_to_tell": 2}}}, "binding_to_the_vacancy_eV": {"count": 3, "mean": {"r²SCAN": 0.06, "PBEsol": 0.03, "RPBE": 0.06}, "r²SCAN's_range": [0.0, 0.09], "r²SCAN's_standard_error": 0.03, "methods'_agreement_beyond_0.05_eV": {"on_each_member's_sign": {"agree": 1, "disagree": 0, "too_close_to_tell": 2}, "on_each_pair's_order": {"agree": 2, "disagree": 0, "too_close_to_tell": 1}}}, "barrier_eV": {"count": 3, "mean": {"r²SCAN": 0.36, "PBEsol": 0.3, "RPBE": 0.33}, "r²SCAN's_range": [0.11, 0.65], "r²SCAN's_standard_error": 0.16, "methods'_agreement_beyond_0.05_eV": {"on_each_member's_sign": {"agree": 3, "disagree": 0}, "on_each_pair's_order": {"agree": 3, "disagree": 0}}}, "activation_over_the_host's_own_atom_eV": {"count": 3, "mean": {"r²SCAN": -0.21, "PBEsol": -0.16, "RPBE": -0.2}, "r²SCAN's_range": [-0.38, -0.07], "r²SCAN's_standard_error": 0.09, "methods'_agreement_beyond_0.05_eV": {"on_each_member's_sign": {"agree": 2, "disagree": 0, "too_close_to_tell": 1}, "on_each_pair's_order": {"agree": 3, "disagree": 0}}}}}, "hops": [{"hop": 1, "cell": 1, "between_sites_of": "Ta", "barrier_eV": {"r²SCAN": 0.11, "PBEsol": 0.07, "RPBE": 0.1}, "end_over_start_eV": {"r²SCAN": -0.36, "PBEsol": -0.43, "RPBE": -0.35}, "substitution_energy_eV": {"r²SCAN": -0.38, "PBEsol": -0.41, "RPBE": -0.34}, "binding_to_the_vacancy_eV": {"r²SCAN": 0.09, "PBEsol": 0.06, "RPBE": 0.12}, "activation_over_the_host's_own_atom_eV": {"r²SCAN": -0.07, "PBEsol": -0.01, "RPBE": -0.09}, "barrier_of_the_host's_own_atom_eV": {"r²SCAN": 0.08, "PBEsol": 0.02, "RPBE": 0.08}, "vacancy's_formation_energy_with_no_guest_eV": {"r²SCAN": 2.82, "PBEsol": 2.83, "RPBE": 2.61}, "log10_of_the_hop's_rate_per_s": {"100 °C": {"r²SCAN": 11.4, "PBEsol": 12.0, "RPBE": 11.5, "spread": 0.6}, "400 °C": {"r²SCAN": 12.3, "PBEsol": 12.6, "RPBE": 12.4, "spread": 0.3}}, "in_r²SCAN": {"with_no_vacancy": {"distance_from_the_site_Å": 0.1, "neighbours": {"Si": {"count": 2, "shortest_Å": 2.54, "mean_Å": 2.55}, "Ta": {"count": 10, "shortest_Å": 2.61, "mean_Å": 2.91}}, "charge_e": 1.08, "volume_Å³": 10.2, "moment_μB": 0.0}, "at_the_start": {"neighbours": {"Si": {"count": 2, "shortest_Å": 2.59, "mean_Å": 2.74}, "Ta": {"count": 9, "shortest_Å": 2.8, "mean_Å": 3.09}}, "charge_e": 1.09, "volume_Å³": 12.4, "moment_μB": 0.0, "atoms_near": "Si -1.09 -1.41 -1.88; Ta 1.02 0.61 -2.54; Ta -2.15 0.40 1.79; Ta -1.81 -2.13 0.59; Ta 2.36 1.52 0.55; Si -1.89 2.19 0.01; Ta 0.31 -1.19 2.72; Ta 0.01 2.22 2.08; Ta 0.32 2.91 -1.25; Si 2.91 -0.72 -1.18; Ta -2.00 0.93 -2.72"}, "at_the_top": {"neighbours": {"Si": {"count": 2, "shortest_Å": 2.63, "mean_Å": 2.71}, "Ta": {"count": 9, "shortest_Å": 2.8, "mean_Å": 3.18}}, "charge_e": 1.08, "volume_Å³": 12.8, "moment_μB": 0.0, "atoms_near": "Si -1.54 -0.86 -1.96; Si 2.50 -0.17 -1.24; Ta -0.14 -0.66 2.72; Ta 0.54 1.07 -2.55; Ta -2.28 -1.58 0.50; Ta 1.89 2.07 0.51; Ta -2.53 0.85 1.68; Ta -0.45 2.72 1.98; Ta 3.23 -0.33 1.29; Si 1.81 -2.27 2.01; Ta -0.16 3.37 -1.25"}, "moving_most_across_the_top": "the guest", "at_the_end": {"neighbours": {"Si": {"count": 4, "shortest_Å": 2.56, "mean_Å": 2.74}, "Ta": {"count": 9, "shortest_Å": 2.82, "mean_Å": 3.13}}, "charge_e": 1.21, "volume_Å³": 11.6, "moment_μB": 0.0}, "jump_Å": 2.3, "neighbours_left_behind": 6, "other_atoms_that_moved_over_1_Å": [], "band": [[0.0, 0.0], [0.2, 0.03], [0.7, 0.1], [1.2, 0.04], [1.7, -0.1], [2.1, -0.32], [2.3, -0.37]], "moved_with_spin": false, "rise_in_the_cell's_pressure_from_start_to_top_GPa": -0.17, "estimated_change_at_a_relaxed_volume_eV": {"barrier": -0.01}}}, {"hop": 2, "cell": 1, "between_sites_of": "Ta", "barrier_eV": {"r²SCAN": 0.32, "PBEsol": 0.24, "RPBE": 0.29}, "end_over_start_eV": {"r²SCAN": -0.83, "PBEsol": -0.99, "RPBE": -0.73}, "substitution_energy_eV": {"r²SCAN": -0.19, "PBEsol": -0.24, "RPBE": -0.2}, "binding_to_the_vacancy_eV": {"r²SCAN": 0.09, "PBEsol": 0.05, "RPBE": 0.08}, "activation_over_the_host's_own_atom_eV": {"r²SCAN": -0.38, "PBEsol": -0.31, "RPBE": -0.34}, "barrier_of_the_host's_own_atom_eV": {"r²SCAN": 0.61, "PBEsol": 0.51, "RPBE": 0.55}, "vacancy's_formation_energy_with_no_guest_eV": {"r²SCAN": 3.33, "PBEsol": 3.31, "RPBE": 3.03}, "log10_of_the_hop's_rate_per_s": {"100 °C": {"r²SCAN": 8.5, "PBEsol": 9.7, "RPBE": 9.0, "spread": 1.2}, "400 °C": {"r²SCAN": 10.7, "PBEsol": 11.4, "RPBE": 11.0, "spread": 0.7}}, "in_r²SCAN": {"with_no_vacancy": {"distance_from_the_site_Å": 0.0, "neighbours": {"Si": {"count": 3, "shortest_Å": 2.46, "mean_Å": 2.54}, "Ta": {"count": 11, "shortest_Å": 2.76, "mean_Å": 3.16}}, "charge_e": 1.18, "volume_Å³": 10.7, "moment_μB": 0.0}, "at_the_start": {"neighbours": {"Si": {"count": 3, "shortest_Å": 2.5, "mean_Å": 2.55}, "Ta": {"count": 9, "shortest_Å": 2.72, "mean_Å": 3.14}}, "charge_e": 1.18, "volume_Å³": 11.6, "moment_μB": 0.0, "atoms_near": "Si -1.93 1.32 0.88; Si 1.94 0.27 1.60; Si -1.45 -0.77 -2.05; Ta 0.45 -2.42 -1.16; Ta 2.30 1.73 -0.61; Ta -2.79 -1.15 0.14; Ta 0.00 2.26 2.23; Ta 0.92 -2.08 2.26; Ta -0.31 3.07 -0.88; Ta 2.97 -0.87 -0.88; Ta -1.73 -0.62 2.74; Ta -2.69 1.48 -1.52"}, "at_the_top": {"neighbours": {"Si": {"count": 3, "shortest_Å": 2.52, "mean_Å": 2.73}, "Ta": {"count": 7, "shortest_Å": 2.63, "mean_Å": 3.1}}, "charge_e": 1.07, "volume_Å³": 12.4, "moment_μB": 0.0, "atoms_near": "Si -1.81 -1.36 -1.10; Ta 2.18 1.40 0.45; Si -1.98 0.78 1.73; Ta -0.56 2.72 0.11; Ta 0.24 -2.79 -0.05; Si 1.52 -0.21 2.48; Ta 2.84 -1.22 0.07; Ta -2.93 0.97 -0.58; Si -1.33 1.83 -2.32; Ta -2.94 -1.61 1.18"}, "moving_most_across_the_top": "the guest", "at_the_end": {"neighbours": {"Si": {"count": 3, "shortest_Å": 2.54, "mean_Å": 2.7}, "Ta": {"count": 10, "shortest_Å": 2.8, "mean_Å": 3.11}}, "charge_e": 1.17, "volume_Å³": 11.6, "moment_μB": 0.0}, "jump_Å": 2.5, "neighbours_left_behind": 6, "other_atoms_that_moved_over_1_Å": [], "band": [[0.0, 0.0], [0.5, 0.14], [1.1, 0.2], [1.5, 0.13], [2.0, -0.27], [2.4, -0.69], [2.5, -0.92], [2.5, -0.96]], "moved_with_spin": false, "rise_in_the_cell's_pressure_from_start_to_top_GPa": -0.11, "estimated_change_at_a_relaxed_volume_eV": {"barrier": 0.0}}}, {"hop": 3, "cell": 2, "between_sites_of": "Ta", "no_barrier": "The guest hardly rests at its start, as its path rises by under 0.05 eV, on the band or in the single points.", "no_binding": "The pair falls from its start with hardly any barrier, so that is no resting place.", "substitution_energy_eV": {"r²SCAN": -0.27, "PBEsol": -0.33, "RPBE": -0.25}, "barrier_of_the_host's_own_atom_eV": {"r²SCAN": 0.41, "PBEsol": 0.32, "RPBE": 0.41}, "vacancy's_formation_energy_with_no_guest_eV": {"r²SCAN": 3.22, "PBEsol": 3.25, "RPBE": 3.02}, "in_r²SCAN": {"with_no_vacancy": {"distance_from_the_site_Å": 0.0, "neighbours": {"Si": {"count": 1, "shortest_Å": 2.43, "mean_Å": 2.43}, "Ta": {"count": 12, "shortest_Å": 2.54, "mean_Å": 3.01}}, "charge_e": 0.96, "volume_Å³": 10.8, "moment_μB": 0.0}, "at_the_start": {"neighbours": {"Si": {"count": 1, "shortest_Å": 2.45, "mean_Å": 2.45}, "Ta": {"count": 10, "shortest_Å": 2.51, "mean_Å": 2.99}}, "charge_e": 0.85, "volume_Å³": 12.2, "moment_μB": 0.0, "atoms_near": "Si -0.94 -0.79 -2.12; Ta 1.53 0.65 1.89; Ta -1.42 -0.55 2.38; Ta 1.83 -2.15 0.24; Ta 1.51 -0.16 -2.40; Ta 1.72 2.30 -0.36; Ta -1.40 1.94 -1.65; Ta -2.88 -0.51 -0.42; Ta -1.31 -2.66 0.03; Ta 3.46 0.01 -0.43"}}}, {"hop": 4, "cell": 3, "between_sites_of": "Ta", "barrier_eV": {"r²SCAN": 0.65, "PBEsol": 0.59, "RPBE": 0.61}, "end_over_start_eV": {"r²SCAN": 0.24, "PBEsol": 0.25, "RPBE": 0.23}, "substitution_energy_eV": {"r²SCAN": -0.35, "PBEsol": -0.4, "RPBE": -0.34}, "binding_to_the_vacancy_eV": {"r²SCAN": 0.0, "PBEsol": -0.02, "RPBE": -0.01}, "activation_over_the_host's_own_atom_eV": {"r²SCAN": -0.18, "PBEsol": -0.14, "RPBE": -0.17}, "barrier_of_the_host's_own_atom_eV": {"r²SCAN": 0.83, "PBEsol": 0.76, "RPBE": 0.78}, "vacancy's_formation_energy_with_no_guest_eV": {"r²SCAN": 1.88, "PBEsol": 1.84, "RPBE": 1.73}, "log10_of_the_hop's_rate_per_s": {"100 °C": {"r²SCAN": 4.1, "PBEsol": 4.9, "RPBE": 4.7, "spread": 0.8}, "400 °C": {"r²SCAN": 8.3, "PBEsol": 8.7, "RPBE": 8.6, "spread": 0.4}}, "in_r²SCAN": {"with_no_vacancy": {"distance_from_the_site_Å": 0.1, "neighbours": {"Si": {"count": 4, "shortest_Å": 2.48, "mean_Å": 2.62}, "Ta": {"count": 10, "shortest_Å": 2.62, "mean_Å": 3.08}}, "charge_e": 1.14, "volume_Å³": 10.3, "moment_μB": 0.0}, "at_the_start": {"neighbours": {"Si": {"count": 4, "shortest_Å": 2.46, "mean_Å": 2.63}, "Ta": {"count": 9, "shortest_Å": 2.75, "mean_Å": 3.14}}, "charge_e": 1.2, "volume_Å³": 11.0, "moment_μB": 0.0, "atoms_near": "Si -0.27 -0.87 2.28; Si -0.32 -0.88 -2.40; Si 2.68 0.23 0.10; Ta 1.12 2.46 0.53; Si -0.56 2.37 -1.41; Ta -2.63 -0.64 1.07; Ta 1.74 1.04 -2.16; Ta -1.83 2.23 0.93; Ta 2.02 -1.77 -1.43; Ta -2.73 0.31 -1.46; Ta 1.87 -2.21 1.61; Ta 2.15 0.52 2.63"}, "at_the_top": {"neighbours": {"Si": {"count": 2, "shortest_Å": 2.45, "mean_Å": 2.45}, "Ta": {"count": 9, "shortest_Å": 2.71, "mean_Å": 3.16}}, "charge_e": 1.12, "volume_Å³": 11.6, "moment_μB": 0.0, "atoms_near": "Si 0.02 0.44 2.41; Si -0.12 0.36 -2.43; Ta 2.23 -0.66 -1.38; Ta -2.43 0.47 1.23; Ta 2.13 -1.08 1.76; Ta 0.51 -2.95 -0.12; Ta -2.41 1.39 -1.36; Si 2.87 1.31 0.19; Ta -2.14 -1.40 -1.92; Ta -0.41 -2.14 2.65; Ta 1.94 2.16 -2.03"}, "moving_most_across_the_top": "the guest", "at_the_end": {"neighbours": {"Si": {"count": 2, "shortest_Å": 2.57, "mean_Å": 2.68}, "Ta": {"count": 10, "shortest_Å": 2.66, "mean_Å": 3.08}}, "charge_e": 1.14, "volume_Å³": 11.6, "moment_μB": 0.0}, "jump_Å": 2.33, "neighbours_left_behind": 7, "other_atoms_that_moved_over_1_Å": [], "band": [[0.0, 0.0], [0.1, 0.12], [0.6, 0.46], [1.2, 0.63], [1.7, 0.59], [1.8, 0.48], [2.1, 0.33], [2.3, 0.26]], "moved_with_spin": false, "rise_in_the_cell's_pressure_from_start_to_top_GPa": -0.02, "estimated_change_at_a_relaxed_volume_eV": {"barrier": 0.0}}}], "run_times": ["r²SCAN relaxations and elastic bands in our DFT code, for a hop into a vacancy, 3 runs (99 atoms): 36 to 43 s each on one H200.", "searches for lower electronic states, and single points in r²SCAN, PBEsol and RPBE, in our DFT code, 6 runs (99 to 100 atoms): 44 to 132 s each on one H200.", "a search for paths on the learned potential PET-MAD-S 1.6, 4 runs (99 atoms): 333 to 725 s each on 4 vCPUs (AMD EPYC, Intel Xeon).", "r²SCAN relaxations and elastic bands in our DFT code, for a hop into a vacancy, 4 runs (99 atoms): 709 to 2,854 s each on 16 vCPUs (AMD EPYC 9R45, Intel Xeon).", "searches for lower electronic states, and single points in r²SCAN, PBEsol and RPBE, in our DFT code, 8 runs (99 to 100 atoms): 2,061 to 9,289 s each on 16 vCPUs (AMD EPYC, AMD EPYC 9755, Intel Xeon).", "r²SCAN relaxations in our DFT code, of a guest on the host's site, 4 runs (100 atoms): 207 to 278 s each on 8 vCPUs (AMD EPYC).", "r²SCAN relaxations and elastic bands in our DFT code, for a hop into a vacancy (99 atoms): 42 s on one H100.", "r²SCAN relaxation of an element's crystal in our DFT code, 2 runs (1 to 2 atoms): 11 to 12 s each on 8 vCPUs (AMD EPYC).", "PBEsol relaxation of an element's crystal in our DFT code, 2 runs (1 to 2 atoms): 8 s each on 8 vCPUs (AMD EPYC).", "RPBE relaxation of an element's crystal in our DFT code, 2 runs (1 to 2 atoms): 8 to 9 s each on 8 vCPUs (AMD EPYC).", "searches for lower electronic states, and single points in r²SCAN, PBEsol and RPBE, in our DFT code (100 atoms): 52 s on one H100."]}